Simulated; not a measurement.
{"material": "amorphous SiO₂/largely crystalline HfO₂ with an oxide layer of 75% Sr and 25% La", "family": "dipole layers between amorphous silica and largely crystalline hafnia", "design": {"dopant": "La", "codopant": "Sr", "share": 75}, "added_cations_1e14_per_cm2": {"La": 1.81, "Sr": 5.44}, "method": "Learned potentials made this structure. NEP89 quenched the two films, and PET-MAD relaxed them, and then, with every mass set to 25 u, melted the middle of the stack at 5000 K, held it at 3200 K for 4.5 ps, cooled it to 1400 K in 9 ps and then to 100 K, and relaxed it. r²SCAN at 500 eV (PAW, Γ point, dipole correction) then relaxed it for up to 12 steps, towards 0.12 eV/Å. Atoms tagged 0 stayed where the potentials put them, and those tagged 2 moved as one body. The undoped stacks' and crystalline oxides' values were calculated beforehand in the DFT code, with the same PAW files. A threshold shift is the vacuum step of a blank, which is the same stack with a layer of HfO₂, less this stack's.", "check_against_measurements": "This method missed its check: for six elements, differences between mean shifts were 0.32 V off, where 0.25 was allowed and predicting no change gives 0.44. That supports a large change's direction, and not its size. The other quantities are unchecked. Measured with Sr alone, in other stacks: the most negative of five caps of unknown dose (Kirsch et al., Applied Physics Letters, 2008), whose shifts were 0.25 to 0.6 V in size (Sivasubramani et al., VLSI Symposium 2007).", "limits": "There is no silicon channel, gate metal or fixed charge, and the layer was put at the interface by hand. The potentials have no explicit long-range electrostatics. PET-MAD's energies favour large dipoles more than r²SCAN's do, so it probably exaggerates differences between layers. The slab's free faces can set its gap. The melt's height is fixed by an assumed volume for each oxide, which the added thickness mostly repeats.", "note": "This is one small glass. Its step scatters from glass to glass by 0.6 to 1.2 V, depending on the layer, so only the mean of many is a prediction. A state's shares are as the DFT code divides it among the atoms, and another division would give other shares.", "zero_of_the_shifts": "The blank only adds HfO₂ to HfO₂, which should shift nothing, yet its vacuum step lies 0.26 ± 0.05 V from that of the stack with no layer, for an unknown cause. So the zero of these shifts is unsure by about that much, and those from the blank were mostly more negative than the measured ones.", "threshold_shift_of_all_cells_V": {"mean": -1.017, "standard_error": 0.077, "cells": 128, "mean_from_the_stack_with_no_layer": -0.752}, "r2SCAN": {"vacuum_step_hafnia_less_silica_eV": -1.089, "slab_gap_eV": 3.793, "highest_filled_state_shares": {"Si": 0.03, "O": 0.95, "Hf": 0.0, "La": 0.0, "Sr": 0.02}, "lowest_empty_state_shares": {"Si": 0.0, "O": 0.43, "Hf": 0.55, "La": 0.02, "Sr": 0.0}, "threshold_shift_V": -0.451, "largest_force_left_eV_per_angstrom": 0.086, "dopants": {"La": {"effective_coordination_number": 5.75, "oxygen_bond_angstrom": 2.435, "share_of_its_oxygens_on_Si": 0.15, "share_of_its_oxygens_on_Hf": 0.85}, "Sr": {"effective_coordination_number": 5.39, "oxygen_bond_angstrom": 2.604, "share_of_its_oxygens_on_Si": 0.71, "share_of_its_oxygens_on_Hf": 0.46}}, "Si_O_Si_bridges": 43, "oxygens_on_one_Si": 11, "O_O_bonds": 0}, "structure_from_the_learned_potentials": {"cell_angstrom": [10.5, 10.5, 30.0], "elements": "Si O Si O O O O Si Si Si O Si Si O O O O O Si O O O Si Si O O Si O O Si Si O Si O O O O O Si O O Si O O O O O Si Si O O O O Si Si O O O O O O Si Si O O O O Si O Si O O O Hf Hf O Hf Hf O Hf Hf O O O O O O O O O Hf Hf Hf O O O O O O O Hf Hf Hf Hf O O O O Hf O O O Hf O O Hf O O O O O Hf O O O O O Hf O O O O Hf O Hf Hf Hf Hf O O O O O Hf O O O O La O O O O Sr Sr Sr Sr O Sr La Sr", "tags": "11111001000011011001110101010110000100111000010100101100000111001011101122211121121121111122211112121112121211111212221211212212111211111211122111111111111111111", "positions_angstrom": [[6.365, 6.996, 9.993], [10.269, 10.122, 12.758], [1.775, 7.255, 12.432], [3.945, 2.166, 12.927], [7.126, 0.494, 10.03], [4.228, 0.771, 6.382], [3.615, 0.023, 8.736], [10.484, 6.691, 10.475], [8.544, 1.323, 6.498], [1.654, 8.799, 7.002], [7.317, 7.693, 6.479], [6.32, 3.353, 6.534], [6.91, 7.959, 15.333], [7.694, 3.835, 10.117], [10.498, 6.438, 8.923], [6.875, 6.095, 11.25], [9.406, 5.684, 11.182], [3.289, 8.769, 6.833], [4.272, 9.977, 7.351], [6.541, 8.539, 10.519], [1.768, 2.061, 14.663], [10.152, 8.218, 10.888], [1.027, 1.058, 6.213], [6.257, 3.305, 9.53], [3.034, 5.487, 8.399], [5.646, 2.52, 10.818], [7.544, 6.204, 7.121], [1.568, 0.261, 10.501], [8.376, 9.32, 8.362], [4.37, 1.717, 11.389], [7.986, 4.872, 11.369], [3.107, 3.1, 7.508], [0.102, 6.146, 7.343], [7.594, 2.522, 5.949], [7.888, 10.376, 6.082], [1.64, 3.37, 12.321], [9.104, 5.886, 6.814], [1.35, 9.315, 8.543], [2.297, 3.56, 10.826], [9.678, 0.059, 10.341], [3.19, 6.828, 13.144], [2.081, 4.222, 8.043], [1.308, 1.248, 7.818], [0.946, 4.78, 7.036], [2.177, 1.953, 5.435], [1.44, 6.363, 11.095], [8.712, 1.345, 8.142], [6.383, 10.082, 11.124], [7.343, 9.203, 7.082], [6.665, 4.953, 6.541], [6.858, 10.031, 12.645], [1.139, 9.95, 5.955], [4.8, 0.133, 11.32], [4.064, 5.475, 9.637], [8.544, 0.18, 9.266], [5.803, 9.532, 7.474], [6.145, 2.661, 8.012], [0.892, 7.412, 6.693], [7.179, 6.339, 8.7], [7.96, 4.287, 12.855], [1.401, 3.783, 9.492], [2.642, 2.963, 13.648], [2.012, 0.276, 8.93], [4.918, 3.121, 5.697], [3.419, 4.741, 10.935], [10.025, 1.533, 5.853], [3.134, 2.2, 10.473], [0.412, 9.788, 11.294], [5.331, 4.585, 9.264], [3.613, 2.255, 6.208], [4.731, 6.931, 9.877], [7.06, 6.645, 16.342], [2.104, 9.614, 22.716], [9.11, 7.943, 23.847], [0.37, 5.506, 22.238], [0.415, 6.258, 20.236], [9.121, 2.581, 21.597], [9.114, 2.306, 17.445], [9.119, 4.517, 22.744], [3.836, 5.723, 18.339], [5.596, 8.003, 20.219], [7.36, 6.698, 23.974], [7.338, 1.132, 17.572], [7.405, 1.016, 21.42], [5.608, 1.551, 23.421], [4.082, 1.361, 17.635], [3.842, 8.99, 20.561], [2.101, 1.761, 19.642], [3.85, 6.306, 16.352], [3.877, 1.131, 21.465], [3.851, 0.215, 23.254], [7.352, 0.215, 23.265], [5.607, 7.951, 23.84], [5.575, 9.82, 18.987], [3.869, 3.63, 21.184], [9.119, 9.662, 18.946], [7.716, 3.842, 17.692], [3.862, 9.137, 24.557], [9.126, 1.704, 19.574], [9.11, 1.547, 23.437], [0.383, 0.264, 19.439], [2.274, 6.448, 15.047], [3.882, 0.493, 19.544], [3.87, 5.51, 22.237], [3.828, 6.339, 20.309], [2.109, 1.551, 23.419], [5.373, 4.477, 18.207], [2.099, 7.044, 22.04], [7.192, 5.748, 18.141], [2.239, 9.813, 18.831], [1.839, 8.823, 12.041], [2.166, 7.133, 18.327], [2.106, 2.628, 21.593], [5.62, 4.523, 22.734], [7.298, 6.244, 20.192], [0.349, 0.213, 23.264], [5.601, 7.043, 22.034], [3.86, 6.696, 23.977], [5.669, 1.844, 19.682], [0.356, 9.133, 24.565], [0.31, 0.997, 17.494], [7.414, 0.227, 19.496], [7.35, 9.136, 24.565], [2.323, 4.479, 18.408], [2.119, 4.521, 22.735], [0.36, 6.692, 23.983], [7.387, 3.595, 21.204], [7.375, 5.507, 22.236], [0.352, 3.592, 21.195], [9.191, 2.08, 15.468], [5.47, 7.159, 18.408], [5.609, 9.616, 22.705], [5.846, 2.576, 17.586], [0.384, 8.886, 20.451], [0.534, 5.598, 18.16], [9.147, 7.807, 20.046], [5.622, 2.644, 21.624], [2.106, 7.946, 23.845], [0.803, 5.702, 16.158], [7.401, 8.85, 20.508], [0.338, 1.021, 21.413], [9.113, 7.04, 22.039], [9.104, 9.61, 22.719], [2.133, 7.95, 20.176], [3.044, 4.333, 14.419], [2.45, 8.475, 15.348], [8.252, 8.865, 15.137], [5.686, 9.06, 15.648], [3.891, 8.784, 17.045], [0.703, 6.778, 13.588], [10.452, 3.738, 17.804], [6.424, 7.268, 13.932], [9.139, 6.587, 18.348], [5.639, 4.912, 14.423], [10.046, 4.022, 14.124], [0.355, 10.364, 14.98], [4.458, 8.823, 13.295], [5.796, 2.754, 15.666], [8.554, 8.159, 12.804], [2.07, 2.543, 17.185], [7.156, 0.722, 14.897]]}, "structure_after_r2SCAN": {"cell_angstrom": [10.5, 10.5, 30.0], "elements": "Si O Si O O O O Si Si Si O Si Si O O O O O Si O O O Si Si O O Si O O Si Si O Si O O O O O Si O O Si O O O O O Si Si O O O O Si Si O O O O O O Si Si O O O O Si O Si O O O Hf Hf O Hf Hf O Hf Hf O O O O O O O O O Hf Hf Hf O O O O O O O Hf Hf Hf Hf O O O O Hf O O O Hf O O Hf O O O O O Hf O O O O O Hf O O O O Hf O Hf Hf Hf Hf O O O O O Hf O O O O La O O O O Sr Sr Sr Sr O Sr La Sr", "tags": "11111001000011011001110101010110000100111000010100101100000111001011101122211121121121111122211112121112121211111212221211212212111211111211122111111111111111111", "positions_angstrom": [[6.364, 6.987, 9.985], [10.333, 10.084, 12.731], [1.887, 7.284, 12.32], [4.037, 2.177, 12.862], [7.112, 0.502, 9.975], [4.228, 0.771, 6.382], [3.615, 0.023, 8.736], [10.533, 6.699, 10.464], [8.544, 1.323, 6.498], [1.654, 8.799, 7.002], [7.317, 7.693, 6.479], [6.32, 3.353, 6.534], [7.095, 7.954, 15.208], [7.744, 3.861, 10.071], [10.498, 6.438, 8.923], [6.89, 6.083, 11.23], [9.445, 5.714, 11.189], [3.289, 8.769, 6.833], [4.272, 9.977, 7.351], [6.553, 8.532, 10.489], [1.954, 1.968, 14.594], [10.22, 8.233, 10.829], [1.027, 1.058, 6.213], [6.296, 3.327, 9.512], [3.034, 5.487, 8.399], [5.715, 2.532, 10.804], [7.544, 6.204, 7.121], [1.548, 0.324, 10.48], [8.376, 9.32, 8.362], [4.431, 1.719, 11.332], [8.025, 4.887, 11.336], [3.107, 3.1, 7.508], [0.102, 6.146, 7.343], [7.594, 2.522, 5.949], [7.888, 10.376, 6.082], [1.697, 3.336, 12.292], [9.104, 5.886, 6.814], [1.35, 9.315, 8.543], [2.337, 3.532, 10.794], [9.654, 0.046, 10.357], [3.318, 6.844, 12.984], [2.081, 4.222, 8.043], [1.308, 1.248, 7.818], [0.946, 4.78, 7.036], [2.177, 1.953, 5.435], [1.512, 6.375, 11.011], [8.712, 1.345, 8.142], [6.396, 10.079, 11.067], [7.343, 9.203, 7.082], [6.665, 4.953, 6.541], [6.908, 10.043, 12.572], [1.139, 9.95, 5.955], [4.826, 0.13, 11.265], [4.076, 5.47, 9.627], [8.544, 0.18, 9.266], [5.803, 9.532, 7.474], [6.145, 2.661, 8.012], [0.892, 7.412, 6.693], [7.179, 6.339, 8.7], [7.998, 4.288, 12.815], [1.41, 3.766, 9.487], [2.737, 2.94, 13.583], [2.012, 0.276, 8.93], [4.918, 3.121, 5.697], [3.448, 4.718, 10.919], [10.025, 1.533, 5.853], [3.196, 2.194, 10.413], [0.456, 9.789, 11.262], [5.353, 4.595, 9.251], [3.613, 2.255, 6.208], [4.733, 6.928, 9.873], [7.282, 6.611, 16.165], [2.347, 9.579, 22.501], [9.353, 7.907, 23.631], [0.614, 5.471, 22.023], [0.662, 6.235, 20.025], [9.364, 2.549, 21.39], [9.339, 2.287, 17.264], [9.363, 4.481, 22.528], [4.068, 5.71, 18.119], [5.833, 7.976, 20.014], [7.604, 6.662, 23.759], [7.568, 1.101, 17.376], [7.639, 0.98, 21.21], [5.851, 1.515, 23.205], [4.319, 1.299, 17.441], [4.075, 8.966, 20.363], [2.344, 1.728, 19.447], [4.07, 6.316, 16.14], [4.122, 1.113, 21.264], [4.094, 0.18, 23.038], [7.595, 0.179, 23.05], [5.851, 7.916, 23.624], [5.816, 9.792, 18.809], [4.112, 3.604, 20.969], [9.358, 9.624, 18.734], [7.934, 3.81, 17.51], [4.106, 9.102, 24.341], [9.359, 1.672, 19.378], [9.354, 1.511, 23.221], [0.616, 0.226, 19.247], [2.455, 6.444, 14.893], [4.126, 0.471, 19.357], [4.114, 5.474, 22.021], [4.062, 6.306, 20.094], [2.353, 1.515, 23.203], [5.582, 4.448, 17.974], [2.342, 7.008, 21.824], [7.413, 5.712, 17.95], [2.464, 9.787, 18.649], [1.915, 8.849, 11.925], [2.399, 7.12, 18.12], [2.351, 2.601, 21.391], [5.864, 4.488, 22.518], [7.522, 6.207, 19.988], [0.593, 0.177, 23.048], [5.844, 7.008, 21.819], [4.103, 6.66, 23.762], [5.903, 1.818, 19.48], [0.599, 9.097, 24.35], [0.518, 0.957, 17.313], [7.653, 0.19, 19.289], [7.593, 9.1, 24.35], [2.553, 4.469, 18.16], [2.363, 4.485, 22.52], [0.604, 6.656, 23.768], [7.632, 3.562, 20.993], [7.619, 5.472, 22.021], [0.595, 3.565, 20.976], [9.384, 2.089, 15.3], [5.695, 7.134, 18.205], [5.853, 9.58, 22.489], [6.077, 2.545, 17.392], [0.613, 8.856, 20.258], [0.761, 5.574, 17.957], [9.382, 7.774, 19.834], [5.866, 2.614, 21.421], [2.35, 7.911, 23.63], [0.944, 5.76, 15.976], [7.646, 8.814, 20.302], [0.578, 0.995, 21.206], [9.356, 7.004, 21.823], [9.347, 9.575, 22.504], [2.365, 7.923, 19.974], [3.124, 4.322, 14.334], [2.66, 8.491, 15.17], [8.445, 8.841, 15.016], [5.898, 9.067, 15.538], [4.087, 8.786, 16.892], [0.841, 6.812, 13.49], [10.673, 3.73, 17.568], [6.563, 7.288, 13.813], [9.36, 6.55, 18.157], [5.815, 4.916, 14.281], [10.136, 4.099, 14.059], [0.496, 10.23, 14.931], [4.589, 8.83, 13.253], [5.99, 2.727, 15.481], [8.617, 8.201, 12.678], [2.294, 2.487, 17.015], [7.377, 0.735, 14.726]]}, "run_times": ["melt and quench of 2 cells with the learned potential PET-MAD, 64 runs (161 atoms): 2,054 to 5,359 s each on 4 vCPUs (AMD EPYC, Intel Xeon).", "r²SCAN relaxation, 128 runs (161 atoms): 134 to 1,491 s each on 16 vCPUs (AMD EPYC, Intel Xeon).", "HSE06 single point, 4 runs (161 atoms): 350 to 534 s each on 16 vCPUs (AMD EPYC)."]}